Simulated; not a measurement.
{"property": "adsorption energy", "adsorbate": "Ti(C5Me5)(OMe)3", "adsorbate_name": "trimethoxo(pentamethylcyclopentadienyl)titanium", "adsorbate_formula": "C13H24O3Ti", "surface": "α-cristobalite SiO₂(101) with 4.9 single silanols per nm²", "series": ["Adsorption of compounds of Ti on α-cristobalite SiO₂(101) with 4.9 single silanols per nm², changing the ligands", "Adsorption of Ti(C5Me5)(OMe)3 on the metals, nitrides and oxides that meet in selective deposition, changing the surface"], "definition": "The energy of the slab with one adsorbate, less those of the relaxed clean slab and the free adsorbate, so that a negative one means binding. It has no zero-point, thermal or spin–orbit term.", "method": "Plane-wave PAW DFT, with a dipole correction and Gaussian smearing of 0.01 eV, extrapolated to none. r²SCAN+rVV10 relaxed the slabs at a cutoff of 570 eV with the Γ point. rev-vdW-DF2, RPBE-D3, HSE06-D3 and ωB97M-V are self-consistent single points on those structures, at 510 eV (570 for ωB97M-V). D3 is the dftd3 library's, with zero damping for RPBE and Becke–Johnson damping for HSE06. The free adsorbate is in a box, at Γ, relaxed from a conformer that the learned potential OrbMol chose. The DFT code's cutoffs are the middle of a smooth edge, and its single points have its search for lower electronic states. The slab's runs have no spin, and that with the adsorbate was tested for a magnetic state.", "slab": "The slab was cut from the bulk crystal, with two sheets of tetrahedra. Its lowest layers are held at the bulk's places, and their cut bonds are capped with H. Its top was annealed with the learned potential PET-MAD-S 1.6, and r²SCAN+rVV10 then chose among several forms. Its cell has 64 O, 32 Si and 16 H, and one adsorbate on one side, which is 0.61 per nm².", "search": "The learned potential PET-MAD with D3 and another learned potential proposed poses from 240 starts and 48 further moves. DFT took a few steps in 14 trials, and went on to relax 4. The search was for the whole molecule, and didn't look for its reactions, whose products may lie much lower. A further search with PET-MAD, from 80 more starts, let the molecule's ligands slip on its metal, and DFT's trials include its best whole poses. Starts were put in contact, so a barrier may lie between the gas and a structure here.", "known_errors": "Against 14 measured energies of small molecules on hydroxylated silica, r²SCAN+rVV10 failed our check. It missed them by 0.51 eV on average (95% of their mean), mostly binding too strongly, and changes between like cases by 0.30 eV (326%). The other methods' errors in the energies were 83% in rev-vdW-DF2, 78% in RPBE-D3, 101% in HSE06-D3 and 93% in ωB97M-V. All but one of those cases set a powder against the best site of a small patch of glass, which has deep hollows and strained Si. They leave out additions across a Si–O bond, by a rule made after the first results. On quartz, the one crystal, r²SCAN+rVV10's error was 5%. None of those adsorbates had Ti. In 76 adsorptions of molecules on silicon and, less often, its oxide and nitride, mostly weak ones, the mean differences from our values corrected to CCSD(T) were 8% (0.05 eV) for r²SCAN+rVV10, 10% for rev-vdW-DF2, 12% for ωB97M-V, 15% for RPBE-D3 and 17% for HSE06-D3. In 70 random cases, two searches that were at least as thorough as this one differed by over 0.05 eV in five (by up to 1.2 eV, or about 50%), and in a sixth only one of them found a minimum with the molecule whole. So a lower structure is missed in a few per cent or more. In 25 cases, 1.3 to 2 times the area moved the energy by 0.02 eV on average (1%), and 0.19 at most. In 27 cases on nine crystalline faces, a slab half as thick again moved it by 0.01 eV on average (1%) and 0.08 at most, but on rutile TiO₂(110) the thickness moved it by up to 0.3 eV (12%).", "adsorption_energy_eV": {"r²SCAN+rVV10": -1.3, "rev-vdW-DF2": -1.14, "RPBE-D3": -1.13, "HSE06-D3": -1.33, "ωB97M-V": -1.29}, "agreement": "The 5 functionals agree on the sign. They span 0.20 eV, or 15% of r²SCAN+rVV10's value.", "log10_of_the_desorption_rate_per_s": {"about": "Only an estimate, which takes the binding energy for the barrier. Its prefactor of 1e16 per second is assumed, and could be off by two or three powers of ten. Each 0.1 eV of error in the energy is about another, and r²SCAN+rVV10 mostly binds too strongly, so the true rate is probably higher, and may lie outside the range. A reaction may come first.", "150 °C": {"r²SCAN+rVV10": 1, "range_over_the_functionals": [0, 3]}, "300 °C": {"r²SCAN+rVV10": 5, "range_over_the_functionals": [4, 6]}}, "in_r²SCAN+rVV10": {"geometry": {"about": "A bond here is a distance within 0.4 Å of the sum of two covalent radii, or 0.3 Å with H.", "binding": "No atom of it is within bonding distance of the surface. It accepts 3 hydrogen bonds.", "hydrogen_bonds_ang": [{"surface O–H···O": 1.71}, {"surface O–H···O": 1.71}, {"surface O–H···O": 1.79}], "height_of_its_lowest_C_over_the_outermost_O_ang": 1.1, "its_most_changed_bonds_free_and_adsorbed_ang": {"Ti–O": [[1.807, 1.903], [1.854, 1.778], [1.83, 1.832]], "Ti–C": [[2.409, 2.33], [2.363, 2.415], [2.375, 2.415], [2.394, 2.357]], "C–O": [[1.39, 1.423], [1.397, 1.413], [1.41, 1.395]]}, "largest_move_in_the_slab_but_for_H_ang": {"O": 0.48}, "shortest_distance_to_its_periodic_images_ang": 5.26}, "parts_of_the_energy_eV": {"straining_the_slab": 0.41, "straining_the_adsorbate": 0.28, "between_its_periodic_images_without_the_slab": 0.0, "joining_the_two_in_those_shapes": -1.99}, "rVV10's_term_within_the_whole_eV": -0.51, "bader_charges_e": {"net_on_the_adsorbate's_atoms": 0.1, "at_its_closest_bonds_before_and_after": {"surface H (which had bonds to 1 O)": [0.62, 0.64], "adsorbate O (which had bonds to 1 C and 1 Ti)": [-1.17, -1.19]}}, "dipole_of_the_free_adsorbate_debye": 1.34, "shift_of_the_vacuum_level_on_adsorption_eV": -1.17, "other_relaxed_structures": [{"binding": "Its Ti is bonded to 1 O of the surface. It accepts 1 hydrogen bond.", "closest_bonds": ["adsorbate Ti (which had bonds to 5 C and 3 O) to surface O (which had bonds to 1 H and 1 Si), 2.35 Å"], "energy_from_the_same_zero_eV": -1.16}], "structure": {"about": "In Å, from the slab's nearest atom, with z along the outward normal.", "cell_ang": [[12.857, 0.0, 0.0], [-2.052, 12.692, 0.0], [0.0, 0.0, 32.0]], "adsorbate": ["Ti 0.81 1.16 2.33", "C -0.64 1.88 5.25", "C 0.65 1.45 4.64", "C 1.70 2.30 4.21", "C 1.68 3.79 4.31", "C 2.76 1.48 3.72", "C 4.10 1.90 3.22", "C 2.36 0.13 3.86", "C 3.24 -1.02 3.51", "C 1.05 0.10 4.42", "C 0.23 -1.10 4.77", "H -0.54 2.00 6.33", "H -1.43 1.16 5.07", "H -0.97 2.84 4.85", "H 0.88 4.24 3.71", "H 2.62 4.23 4.00", "H 1.50 4.10 5.35", "H 4.33 1.45 2.25", "H 4.88 1.59 3.92", "H 4.18 2.98 3.11", "H 3.44 -1.08 2.43", "H 4.21 -0.91 4.00", "H 2.82 -1.98 3.82", "H -0.02 -1.10 5.83", "H 0.76 -2.03 4.56", "H -0.71 -1.13 4.22", "C 2.34 3.44 0.90", "O 1.30 2.53 1.22", "H 3.29 2.92 0.80", "H 2.42 4.22 1.66", "H 2.11 3.92 -0.05", "C 0.77 -1.72 1.38", "O 1.14 -0.35 1.23", "H 1.12 -2.27 0.51", "H -0.32 -1.81 1.46", "H 1.23 -2.15 2.27", "C -2.34 1.38 2.03", "O -0.97 1.24 2.23", "H -2.60 1.01 1.03", "H -2.63 2.43 2.11", "H -2.90 0.80 2.78"], "nearest_atoms_of_the_slab": ["H 0.00 0.00 0.00", "H 2.49 0.05 0.25", "H -0.12 3.13 0.32", "O 0.78 5.25 -1.59", "H -3.05 3.22 -0.29", "O 3.30 -3.15 -0.53", "O 3.29 0.44 -0.14", "O -0.75 0.07 -0.63", "O -0.81 3.63 -0.17", "O 0.23 -1.96 -2.11", "O 4.52 2.15 -1.60", "O 1.91 1.85 -1.97", "O 3.30 5.41 -2.28", "Si 3.30 1.09 -1.61", "Si -0.48 4.24 -1.63", "O -3.97 3.24 -0.59", "H 4.18 -2.88 -0.25", "Si 1.83 6.03 -2.55", "O -3.44 1.18 -2.18", "O 1.60 -4.13 -2.30", "Si 0.13 -3.51 -2.53", "Si 3.15 -3.74 -2.03", "Si -0.66 -0.60 -2.09", "O -0.91 -4.33 -1.59", "O -0.24 3.09 -2.75", "Si -4.24 2.57 -2.06", "Si 4.85 5.80 -2.07"]}}, "orbital_levels_from_the_vacuum_eV": {"about": "A thin slab's edges differ from a thick crystal's, and may be those of either face. An empty level within 1.2 eV of the vacuum is left out.", "r²SCAN+rVV10": {"clean_slab_over_the_whole_zone": {"highest_filled": -8.31, "lowest_empty": -1.59}, "free_adsorbate": {"highest_filled": -5.27, "lowest_empty": -1.45}, "with_the_adsorbate_on_the_mesh": {"highest_filled": -5.32, "lowest_empty": -1.88, "shares_of_those_on_the_adsorbate": [0.99, 0.99]}}, "HSE06": {"clean_slab_over_the_whole_zone": {"highest_filled": -9.17, "lowest_empty": -1.4}, "free_adsorbate": {"highest_filled": -5.81}, "with_the_adsorbate_on_the_mesh": {"highest_filled": -5.83, "lowest_empty": -1.38, "shares_of_those_on_the_adsorbate": [0.99, 0.98]}}}, "runs_below": "They are those on the slab with its adsorbate, and any that ran out of memory. The references' had like inputs, and are left out with their warnings. The first steps were stopped after six on purpose, which the DFT code can call a failure.", "run_times": ["relaxations with a learned potential, and not DFT (153 atoms): 82 s on one shared H100.", "search for poses with the learned potential PET-MAD-S 1.6.0 and D3, 2 runs (153 atoms): 1,663 to 2,294 s each on 16 vCPUs (AMD EPYC, Intel Xeon).", "r²SCAN+rVV10 first steps from several poses in the DFT code, 4 runs (153 atoms): 350 to 664 s each on 8 vCPUs (AMD EPYC, Intel Xeon).", "r²SCAN+rVV10 relaxation, 5 runs (153 atoms): 299 to 472 s each on 8 vCPUs (AMD EPYC).", "run in the DFT code that needed more memory, 3 runs: 167 to 202 s each on 8 vCPUs (AMD EPYC).", "r²SCAN+rVV10 single point, 3 runs (153 atoms): 89 to 148 s each on 16 vCPUs (AMD EPYC).", "rev-vdW-DF2 and RPBE single points (153 atoms): 71 s on 8 vCPUs (AMD EPYC).", "HSE06 single point (153 atoms): 17 s on one H200.", "ωB97M-V single point (153 atoms): 29 s on one H200."]}